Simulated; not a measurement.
{"formula": "CsTlIBr", "space_group": "R3m", "property": "orbital make-up of the electronic states", "method": {"name": "r²SCAN+rVV10, with Löwdin's projections of the states", "program": "our DFT code", "known_error": "In our tests on 61 crystals, our DFT code and VASP agreed within 0.05 eV on a centre and 1 point on a share nine times in ten, but another choice of orbitals often changes a share by 10 to 60% of itself, and typically moves a centre by 0.1 eV, or by 0.3 for an early metal's d and 0.7 for a metal's p."}, "notes": ["Our DFT code projects the states on free atoms' orbitals, made orthogonal by Löwdin's method, and our own script averages over energy, so counts and shares are approximate.", "A shell's centre is the mean energy of the middle 80% of its filled states, over all its element's atoms, and its marks are the means around their 10% and 90% points. Its count includes its share of the bonds, so a formally empty shell has one too.", "Energies are from the valence-band top, and states are counted down to −17 eV. A shell may have gaps between its marks, so its centre is a mean and needn't be a level. Weight in a distant band can pull a mark far out, and the centre too.", "The shares of the highest filled and the lowest empty state are means over any states that are degenerate with them. Those within 0.3 eV can differ, since a flatter band nearby can outweigh that state.", "The rest of the states lies in shells that aren't named, such as most elements' outer s, or in no orbital, as between the atoms. Most metals' empty p shells aren't projected on, so their neighbours' counts and shares take in part of that weight.", "The empty d shell of Cs isn't projected on, so the other atoms' shares take in part of that weight.", "These states are calculated without spin–orbit coupling, which would split Br 4p, Cs 5p, I 5p and Tl 6p.", "The remaining notes are on the crystal's structure and ground state.", "Without spin–orbit coupling, the gap in r²SCAN+rVV10 of a halide of Tl or Pb is typically about 10% too narrow.", "With spin–orbit coupling a gap in r²SCAN+rVV10 is usually too narrow, so it needn't be nearer the real one than the gap without."], "values": {"filled_shells": {"Cs 5p": {"electrons_per_atom": 6.0, "centre_eV": -7.46, "lower_mark_eV": -7.6, "upper_mark_eV": -7.4}, "Tl 6s": {"electrons_per_atom": 2.0, "centre_eV": -3.51, "lower_mark_eV": -4.2, "upper_mark_eV": -0.2}, "Tl 6p": {"electrons_per_atom": 0.9, "centre_eV": null, "lower_mark_eV": null, "upper_mark_eV": -1.1}, "I 5p": {"electrons_per_atom": 5.5, "centre_eV": -0.95, "lower_mark_eV": -2.2, "upper_mark_eV": -0.2}, "Br 4p": {"electrons_per_atom": 5.6, "centre_eV": -1.34, "lower_mark_eV": -2.2, "upper_mark_eV": -0.5}}, "shares_within_0.3_eV_of_the_valence_band_top_percent": {"I 5p": 46, "Br 4p": 28, "Tl 6s": 22, "Tl 6p": 1, "the rest": 3}, "shares_within_0.3_eV_of_the_conduction_band_bottom_percent": {"Tl 6p": 64, "I 5p": 1, "Br 4p": 1, "the rest": 33}, "shares_of_the_highest_filled_state_percent": {"I 5p": 48, "Br 4p": 27, "Tl 6s": 22, "the rest": 3}, "shares_of_the_lowest_empty_state_percent": {"Tl 6p": 63, "the rest": 37}}, "structure": {"cell": {"a": 4.874, "c": 25.944}, "sites": [["Cs", "3a", 0, 0, 0], ["Tl", "3a", 0, 0, 0.157], ["I", "3a", 0, 0, 0.5688], ["Br", "3a", 0, 0, 0.7514]], "relaxed_in": "r²SCAN+rVV10", "starting_structure": "a calculated one from the Alexandria database"}, "ground_state": {"method": "r²SCAN+rVV10", "program": "our DFT code", "energy_above_hull_meV_per_atom": 67, "magnetic_order": "none"}, "notes_on_the_results": {"notes": ["Part of Tl 6p lies far down, among the s bands, which pull its lower mark down to −12.2 eV, and can pull its centre too, which comes out at −3.01 eV, so neither is given as a value.", "The highest energy at which Cs 5p holds most of the states is −7.32 eV, and the next band begins 3.05 eV above that."]}, "run_times": {"this_property": ["Our DFT code, r²SCAN+rVV10 single point with density of states (4 atoms, 6×6×6 k-mesh, 13×13×13 k-mesh for the density of states): 25 s on 16 vCPUs (Intel Xeon)."]}}